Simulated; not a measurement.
{"formula": "Zn3BeS4", "space_group": "I-42m", "property": "point defect", "of": {"defect": "Ni on Zn's site", "site": ["Zn", "2a", 0, 0, 0]}, "method": {"name": "r²SCAN supercell at one k-point, searched from several starting structures in PBEsol, corrected for its size, and set against HSE06's band edges", "program": "VASP 6.6.1, with our DFT code for the band edges and the permittivity, and pydefect 0.10.1 for the correction", "known_error": "Twenty-nine levels of Ti to Cu, nearly all in tetrahedral semiconductors, were 0.2 eV from measured ones on average, but both in gaps of over 3.5 eV were 0.8 too high; formation energies were 0.5 eV off for Schottky and Frenkel pairs, nearly all in halides, and a like calculation of neutral oxygen vacancies was 0.8 eV off."}, "notes": ["Where Ni has a partly filled d or f shell, its levels are less sure, since r²SCAN misplaces such a shell.", "The remaining notes are on the crystal's structure and ground state.", "The gap in r²SCAN is typically 20 to 30% too narrow, by our tests."], "caution": "Some of these results are doubtful; see the notes after them.", "values": {"host_band_gap_eV": 4.0, "stable_charges": [1, 0, -1], "transition_levels": [{"charges": "+1/0", "above_valence_band_eV": 0.45, "below_conduction_band_eV": 3.56}, {"charges": "0/-1", "above_valence_band_eV": 2.32, "below_conduction_band_eV": 1.68}], "formation_energy_with_fermi_level_at_valence_band_top_eV": {"+1": -0.04, "0": 0.4, "-1": 2.72, "-2": 6.76}, "formation_energy_with_fermi_level_in_mid_gap_eV": 0.4, "growth_for_these_energies": {"favours_the_defect": "most", "chemical_potentials_from_elements_at_0_K_eV": {"Ni": -0.21, "Zn": -1.21}, "in_equilibrium_with": ["the phases into which the crystal would decompose, in its place", "solid BeS from the Materials Project", "solid NiS"]}, "unpaired_electrons": {"+1": 3, "0": 2, "-1": 1}, "capture_of_a_carrier": {"charge_before": -1, "captures": "hole", "zero_phonon_line_eV": 2.32, "relaxation_energy_eV": 0.3, "mean_phonon_energy_meV": 39, "huang_rhys_factor": 7.6, "classical_barrier_to_nonradiative_capture_eV": 3.43, "emission_peak_if_radiative_eV": 2.02, "emission_width_at_300_K_eV": 0.32}}, "structure": {"cell": {"a": 5.262, "c": 10.485}, "sites": [["Zn", "2a", 0, 0, 0], ["Zn", "4d", 0, 0.5, 0.25], ["Be", "2b", 0, 0, 0.5], ["S", "8i", 0.2329, 0.2329, 0.382]], "relaxed_in": "r²SCAN", "starting_structure": "a calculated one from the Alexandria database"}, "ground_state": {"method": "r²SCAN", "program": "our DFT code", "energy_above_hull_meV_per_atom": 12, "magnetic_order": "none"}, "notes_on_the_results": {"notes": ["Charges from +2 to −2 were calculated, in a supercell of 48 atoms whose images lie 9.8 Å apart. There, at one mean-value k-point, away from Γ, VASP relaxed 21 defect structures with PBEsol, and then, with r²SCAN, the best at each charge that the defect held. A relaxation stops, often at its first step in the second functional, once it is predicted to gain under 4 meV more in the first or 8 meV in the second, and that gain is counted. One that runs out of steps may have up to 50 meV left. The size correction (after Kumagai and Oba) uses a static permittivity of 8.2 to 8.3 by axis. Of two sites it is on the one that is lowest at a charge of 0, by 0.05 eV in PBEsol. Its other charges were started only there, and on another site its levels may differ.", "Aligned by the mean electrostatic potential, HSE06's valence-band top lies 0.46 eV below r²SCAN's, and its conduction-band bottom 0.16 eV above r²SCAN's, whose gap is 3.38 eV with the supercell's settings. Unless it is said below, a deep level stays put while those edges move, so its depth changes by that edge's shift.", "At a charge of 0, with two unpaired electrons and 81% of the atoms' spin on one Ni, it has 4 S at 2.28 to 2.34 Å, where Zn had 4 S at 2.34 Å. At a charge of −1, with one unpaired electron and 91% of the atoms' spin on one Ni, it has 4 S at 2.30 Å, where Zn had 4 S at 2.34 Å. At a charge of +1, with three unpaired electrons and 60% of the atoms' spin on one Ni, it has 4 S at 2.26 Å, where Zn had 4 S at 2.34 Å.", "These energies put the crystal 12 meV per atom above its competing phases of other formulas, which is within the functional's error, so it is taken as level with them, which narrows the chemical potentials' range or fixes them.", "At a charge of −1 the defect can capture a hole from the valence-band top, which frees 2.32 eV. The atoms then move, by 1.9 amu^½ Å in mass-weighted distance, and give 0.30 eV to phonons, so the emission peaks at 2.02 eV. Of that relaxation, 0.14 eV is the correction for the cell's size, mostly for the ions' polarisation beyond it. The motion and its forces are only those within the cell. By the forces that set off that motion, the phonons' mean energy is 39 meV, and so the Huang–Rhys factor is 7.6. That makes the band 0.25 eV wide at half its height in the cold, and 0.32 eV at 300 K. The two states' parabolas cross 3.4 eV up, which is the classical barrier to capture without light. Any error in HSE06's gap passes into these energies. Stiff modes rule the phonons' mean energy, so the Huang–Rhys factor is a lower bound. This isn't the light of a transition within Ni's own d or f shells, which wasn't calculated. In our tests in GaN, this method's emission peaks were 0.15 to 0.9 eV too low.", "These numbers aren't settled, and are only for information. With the Fermi level at the valence-band top, the formation energy came out at 1.48 eV at a charge of +2.", "With the Fermi level less than 0.04 eV above the valence-band top, or less than 1.28 eV below the conduction-band bottom, its energy is below zero, so it would form until it had pushed the Fermi level back.", "The level (+1/0) lies inside r²SCAN's own valence band, and would leave the gap if it moved with that edge to HSE06's. An electron that might trap itself beside it wasn't sought. Only the nearest neighbours are listed, so longer bonds may be left out. HSE06 often makes so wide a gap too narrow, by a few tenths of an eV or, in the widest, by over 2 eV, so levels may lie further from one edge or both than is given, and one just inside the true gap may be missed. The edges' error also passes into the formation energies of charged states, and of those with a shallow or localised carrier."]}, "run_times": {"this_property": ["Our DFT code, r²SCAN single point (8 atoms, 75 k-points): 5 s on 4 vCPUs (AMD EPYC).", "Our DFT code, HSE06 single point with band energies (8 atoms, 32 k-points, bands at 1 k-point): 16 s on 16 vCPUs (AMD EPYC).", "Our DFT code, r²SCAN single point with band energies (8 atoms, 147 k-points, bands at 4 k-points): 6 s on 4 vCPUs (AMD EPYC).", "Our DFT code, r²SCAN DFPT Γ-point phonons, permittivity and Born charges with their ground state (8 atoms, 75 k-points, further k-points of its own for the field's response): 39 s on 4 vCPUs (AMD EPYC).", "pydefect, finite-size charge corrections, 22 runs: 1 to 3 s each on 4 vCPUs (AMD EPYC), summing to 55 s.", "Its runs, timed or not, include those on the perfect crystal, and any on an element, but not those behind its hull of competing phases."]}}